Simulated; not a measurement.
{"formula": "SrCu3Ru4O12", "space_group": "Im-3", "property": "relaxed structure and formation energy", "method": {"name": "r²SCAN", "program": "dft", "known_error": "On oxides and halides in our tests, it missed measured formation enthalpies by 0.07 eV per atom and volumes by 1% on average. Its competing phases and elements may have used any of our builds. Put on one zero, their energies agreed within 0.13 meV per atom in nine of ten, but about one magnetic run in fifty ended in another state."}, "notes": ["A learned potential took the relaxation's first steps, and DFT finished it. No distortion of lower symmetry was looked for, except any that an order of spins or orbitals brings, so the crystal may be unstable against one.", "The hull is built from a list of measured and predicted phases of these elements, in the same method. Most of those were relaxed by a learned potential and then loosely by DFT, which in a few left the potential's cell as it was.", "In our tests the cohesive energies of 22 transition metals missed by 0.4 eV per atom on average, and a compound carries its elements' errors in proportion.", "The states at the Fermi level are averaged over about 0.1 eV.", "The formation energy is relative to fcc Sr (ferromagnetic in r²SCAN, unlike the real metal; the moments lower that metal by about 8 meV per Sr atom), fcc Cu, hcp Ru and O₂ molecules.", "Our list of phases has no other structure of this formula, so none was compared.", "r²SCAN binds monovalent Cu in oxides too weakly against divalent Cu and the metal, by about 0.1 eV for each Cu atom in our test against measurement. So it makes Cu₂O unstable against CuO and Cu, though the real one is stable.", "Without a U, r²SCAN can turn an insulating oxide or halide with moments into a metal.", "The calculation leaves out spin–orbit coupling, which is strong on Ru, and can change or remove the moments, and with them the order and any gap.", "r²SCAN can give a metal moments that are too large, or that the real one lacks, and can choose the wrong order."], "structure": {"cell": {"a": 7.443}, "sites": [["Sr", "2a", 0, 0, 0], ["Cu", "6b", 0, 0.5, 0.5], ["Ru", "8c", 0.25, 0.25, 0.25], ["O", "24g", 0, 0.1751, 0.3113]], "relaxed_in": "r²SCAN", "before_relaxation": {"source": "a calculated one from the Materials Project", "space_group": "Im-3", "cell": {"a": 7.538}, "sites": [["Sr", "2a", 0, 0, 0], ["Cu", "6b", 0, 0.5, 0.5], ["Ru", "8c", 0.25, 0.25, 0.25], ["O", "24g", 0, 0.1745, 0.3105]]}}, "values": {"formation_energy_eV_per_atom": -1.282, "energy_above_hull_meV_per_atom": 0, "cohesive_energy_eV_per_atom": 4.92, "band_gap_eV": 0.0, "states_at_fermi_level_per_eV_per_atom": 0.31, "unenhanced_sommerfeld_coefficient_mJ_per_K2_per_mol_of_atoms": 0.73, "density_g_per_cm3": 7.04, "volume_Å3_per_atom": 10.31, "magnetic_order": "ferrimagnetic", "kind_of_order_is_decided_in_this_method": true, "net_moment_μB_per_formula_unit": 5.0, "dimensions_of_bonding": 3, "is_polar": false, "nearest_neighbours_Å": {"Cu–O": 1.92, "Ru–O": 2.0, "Sr–O": 2.66}, "neighbours": {"Sr": "12 O at 2.66 Å [SrO₁₂ icosahedron]", "Cu": "4 O at 1.92 Å [CuO₄ square, angles 86 to 94°]", "Ru": "6 O at 2.00 Å [RuO₆ octahedron]", "O": "1 Cu at 1.92 Å, 2 Ru at 2.00 Å and 1 Sr at 2.66 Å"}, "shortest_distances_of_other_pairs_Å": {"Sr–Ru": 3.22, "Cu–Ru": 3.22, "Sr–Cu": 3.72, "Cu–Cu": 3.72, "Ru–Ru": 3.72}, "lowest_mixture_of_other_formulas": [{"formula": "RuO2", "space_group": "P4_2/mnm", "share_of_atoms": 0.45, "formation_energy_eV_per_atom": -1.193, "structure_is_from": "the Materials Project"}, {"formula": "CuO", "space_group": "C2/c", "share_of_atoms": 0.3, "formation_energy_eV_per_atom": -0.771, "structure_is_from": "the Materials Project"}, {"formula": "SrRuO3", "space_group": "Pnma", "share_of_atoms": 0.25, "formation_energy_eV_per_atom": -2.052, "structure_is_from": "the Materials Project"}], "energy_above_that_mixture_meV_per_atom": -1}, "notes_on_the_results": {"notes": ["Through its 12 O, Sr shares faces with 8 Ru, and edges with 6 Cu. Through its 4 O, Cu shares edges with 2 Sr, and corners with 8 Ru. Through its 6 O, Ru shares faces with 2 Sr, and corners with 6 Cu and 6 Ru (Ru–O–Ru 138°).", "The relaxed crystal is itself among the listed phases, one from the Materials Project, and the Materials Project or the COD lists a sample in its space group."]}, "run_times": {"relaxation_and_ground_state": ["r²SCAN single point, 4 runs (20 atoms, spin-polarised): from 45 s (5×5×5 k-mesh, light settings) to 4.9 min (4×4×4 k-mesh) on 4 vCPUs, summing to 13 min.", "r²SCAN single point, 2 runs (spin-polarised, light settings): 29 s (20 atoms, 5×5×5 k-mesh) and 84 s (40 atoms, 108 k-points) on one H100 GPU.", "r²SCAN single point (20 atoms, 5×5×5 k-mesh, spin-polarised, light settings): 69 s on 16 vCPUs (AMD EPYC).", "r²SCAN relaxation (20 atoms, 6×6×6 k-mesh, spin-polarised, 5 steps): 27 s on 4 vCPUs (Intel Xeon 6975P-C).", "r²SCAN relaxation (40 atoms, 96 k-points, spin-polarised, 6 steps): 2.0 min on 16 vCPUs (AMD EPYC).", "r²SCAN single point, 7 runs (light settings): from 7 s (20 atoms, 5×5×5 k-mesh) to 54 s (20 atoms, 5×5×5 k-mesh, spin-polarised) on 4 vCPUs, summing to 3.2 min.", "r²SCAN single point, 3 runs (spin-polarised): from 13 s (20 atoms, 5×5×5 k-mesh, light settings) to 2.0 min (40 atoms, 256 k-points) on 16 vCPUs, summing to 2.5 min.", "r²SCAN single point, 2 runs (40 atoms, 108 k-points, spin-polarised, light settings): 5 to 6 s each on one H100 GPU.", "r²SCAN single point, with its SCF unconverged, 2 runs (spin-polarised, light settings): 5.3 min (20 atoms, 5×5×5 k-mesh) and 24 min (40 atoms, 108 k-points) on 4 vCPUs (AMD EPYC 9R45).", "r²SCAN single point with band energies, 2 runs (20 atoms, 8×8×8 k-mesh, spin-polarised): 13 s (bands at 9 k-points) and 16 s (bands at 64 k-points) on 16 vCPUs.", "Together these used 4.7 vCPU-hours and 2.1 min of an H100."]}}